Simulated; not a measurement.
{"formula": "ZrNb2V9", "space_group": "R-3m", "property": "optical response and colour of a metal", "method": {"name": "r²SCAN", "program": "dft", "known_error": "In our tests on 21 metals, its reflectance near 633 nm missed the measured one by 4 percentage points in the median, but by 19 to 28 in copper, TiN and AuAl₂, and in an earlier test by 38 in VN."}, "notes": ["The spectrum is that of independent particles, without local fields or spin–orbit coupling. The free electrons' damping isn't calculated, but taken as 0.1 eV. The transitions between bands are smeared by 0.1 eV, and their lifetimes, which would smooth peaks and dips, are left out.", "A reflectance is a flat surface's at normal incidence, and the colour is that of its mirror reflection in daylight. They and ε are means over polarisations. The film is free-standing and has that mean ε, and the sunlight is AM1.5G. The sphere is far smaller than the wavelength, and a value for a range is a mean over photon energy.", "The lowest plasmon is taken as the first energy at which ε₁ rises through zero with an ε₂ under 2, or under 5 if that zero is sharp. The strongest peak of energy loss can lie far higher. Over 8 eV ε₁ often grazes zero, so the plasmon can be many eV wide, and another zero could have counted. Its energy hasn't been tested against measurement."], "structure": {"cell": {"a": 5.22, "c": 23.336}, "sites": [["Zr", "3a", 0, 0, 0], ["Nb", "6c", 0, 0, 0.1455], ["V", "3b", 0, 0, 0.5], ["V", "6c", 0, 0, 0.3329], ["V", "18h", 0.1649, 0.8351, 0.25]], "relaxed_in": "r²SCAN", "starting_structure": "a calculated one from the Alexandria database"}, "values": {"unscreened_plasma_energy_of_free_electrons_eV": 2.2, "least_unscreened_plasma_energy_over_polarisations_eV": 1.76, "polarisation_of_plasmon_and_onset": "across c", "lowest_plasmon_eV": 9.8, "interband_onset_eV": null, "reflectance_percent": {"450 nm": 58, "550 nm": 59, "633 nm": 59, "650 nm": 60}, "permittivity_at_633_nm": {"ε1": 2.2, "ε2": 30}, "interband_ε2": {"0.5 eV": 135, "0.75 eV": 71, "1 eV": 50, "1.25 eV": 39, "1.5 eV": 35, "2 eV": 30, "3 eV": 22, "5 eV": 10}, "colour_CIELAB": {"L*": 82, "a*": -1, "b*": 1, "C*": 2}, "sunlight_absorbed_by_an_opaque_piece_percent": 37, "daylight_through_a_10_nm_film_percent": 14, "width_of_hyperbolic_range_eV": 0.0, "absorption_of_a_small_sphere_in_water_um2_per_um3": {"400 to 700 nm": 10, "700 to 1350 nm": 3.7}, "mean_interband_ε2_from_800_to_2500_nm": 58}, "ground_state": {"method": "r²SCAN", "program": "dft", "energy_above_hull_meV_per_atom": 104, "magnetic_order": "none"}, "notes_on_the_results": {"notes": ["The free electrons' plasma energy is 2.20 eV (2.4 across c and 1.8 along c). The plasmon is given for light polarised across c, where the crystal conducts best. That polarisation's ε₁ first rises through zero at 1.31 eV, but with an ε₂ of 35 that is too damped to count as a plasmon. The lowest zero that is sharp, or has little loss, is the plasmon at 9.80 eV.", "For light polarised across c, the ε₂ of the transitions between bands is already over 1 at 0.3 eV, the lowest energy that is looked at, so no onset is given. A clear window, in which it stays under 1 just above the plasmon, is looked for only where the plasmon lies under 5 eV.", "The absorption of a small sphere of it in water has no strong, clear peak between 0.5 and 5 eV, but rises to 37 μm² per μm³ by 5 eV. The sphere's plasmon needs ε₁ near −3.5 and a small ε₂.", "From 0.3 eV, the lowest energy that is looked at, to 0.45 eV, ε₁ is negative for one polarisation and positive for another, and that is the widest of several such stretches. But to count as hyperbolic it has to be larger in size than ε₂ in both, and no such range is 0.05 eV wide. Within that stretch it comes nearest at 0.40 eV, where ε is −13 + 165i across c and 15 + 188i along c."]}, "run_times": {"this_property": ["r²SCAN single point with independent-particle optics (12 atoms, 338 k-points, 169-point k-mesh for the optics, 195 bands, k·p interpolation between the k-points): 58 s on 4 vCPUs (AMD EPYC)."]}}